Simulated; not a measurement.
{"series": "N*, on the clean faces of conductors", "what_changes": "the face", "about": "These values are gathered from the members' own records, and the series may have further members that aren't given here. A pair of members is compared in the methods that have both. The methods disagree on it if two put it in opposite orders, each by more than any stated margin, and it's otherwise too close to tell if one is within that margin. Signs are counted likewise. A percentage is null where the mean size is within the margin. Agreement between methods doesn't show that they're right.", "quantities": [{"quantity": "the energy of NH3(g) → N* + 1.5 H2(g), in eV", "methods_and_checks": ["Plane-wave PAW DFT. rev-vdW-DF2 made the structures and vibrations, from starts that learned potentials proposed, and r²SCAN+rVV10, optB88-vdW and RPBE are single points on those structures. optB88-vdW is close kin to rev-vdW-DF2, so their agreement shows little, and RPBE has no dispersion, so it binds large fragments too weakly. A star marks what is adsorbed. Each fragment is alone in its cell on a clean face, where a film that grows is crowded and rough. Energies are electronic, with no zero-point energy unless they say so. Against 9 binding energies of H, O and small molecules on Ru, Rh and Ir, derived from measurements, the mean absolute error was 0.33 eV (29% of the mean size) in rev-vdW-DF2, 0.49 (43%) in r²SCAN+rVV10, 0.33 (29%) in optB88-vdW and 0.29 (25%) in RPBE. In rev-vdW-DF2, all of them were too strong. RPBE's error is mostly that of NH₃ and two alkanes, which it binds too weakly or not at all. In rev-vdW-DF2, 7 differences between them of over 0.2 eV (0.61 on average) were 25% off, and 100% had the right sign. So rev-vdW-DF2 missed our pass mark (0.2 eV and 25%, with differences under 50% off and 85% right in sign). Trends between faces are barely tested. No measured case had a halogen, a precursor or a large ligand, or was on Mo or a compound."], "members": [{"member": "Al₃Sc(111)", "rev-vdW-DF2": -0.36, "r²SCAN+rVV10": -0.25, "optB88-vdW": -0.56, "RPBE": 0.1}, {"member": "Al₃Ta(110)", "rev-vdW-DF2": -0.01, "r²SCAN+rVV10": 0.14, "optB88-vdW": -0.17, "RPBE": 0.42}, {"member": "Al₃Ti(110)", "rev-vdW-DF2": -0.51, "r²SCAN+rVV10": -0.4, "optB88-vdW": -0.69, "RPBE": -0.03}, {"member": "C49-TiSi₂(021)", "rev-vdW-DF2": -0.51, "r²SCAN+rVV10": -0.44, "optB88-vdW": -0.62, "RPBE": -0.05}, {"member": "C54-TiSi₂(111)", "rev-vdW-DF2": -0.39, "r²SCAN+rVV10": -0.26, "optB88-vdW": -0.49, "RPBE": 0.11}, {"member": "C54-TiSi₂(131)", "rev-vdW-DF2": -0.78, "r²SCAN+rVV10": -0.75, "optB88-vdW": -0.9, "RPBE": -0.38}, {"member": "Co(0001)", "rev-vdW-DF2": 0.26, "r²SCAN+rVV10": 0.83, "optB88-vdW": 0.24, "RPBE": 0.83}, {"member": "CoAl(110)", "rev-vdW-DF2": 0.05, "r²SCAN+rVV10": 0.02, "optB88-vdW": 0.01, "RPBE": 0.61}, {"member": "CoSi(100)", "note": "It has a moment, but r²SCAN+rVV10 would make the whole slab a magnet. So that method ran without spin, and its energy includes rev-vdW-DF2's change with spin, of -0.01 eV.", "rev-vdW-DF2": 0.79, "r²SCAN+rVV10": 0.77, "optB88-vdW": 0.69, "RPBE": 1.18}, {"member": "CoSi₂(110)", "rev-vdW-DF2": 0.49, "r²SCAN+rVV10": 0.48, "optB88-vdW": 0.36, "RPBE": 0.93}, {"member": "CoSi₂(111)", "note": "It moves an atom of the slab by 0.81 Å, so it doesn't simply lie on the face as that was cut.", "rev-vdW-DF2": 1.24, "r²SCAN+rVV10": 1.27, "optB88-vdW": 1.15, "RPBE": 1.77}, {"member": "CsCl-type RuSi(110)", "rev-vdW-DF2": 0.73, "r²SCAN+rVV10": 0.83, "optB88-vdW": 0.68, "RPBE": 1.24}, {"member": "Cu(111)", "rev-vdW-DF2": 2.13, "r²SCAN+rVV10": 2.09, "optB88-vdW": 2.09, "RPBE": 2.53}, {"member": "D0₂₃-ZrAl₃(110)", "rev-vdW-DF2": -0.56, "r²SCAN+rVV10": -0.51, "optB88-vdW": -0.74, "RPBE": -0.11}, {"member": "HfN(100)", "rev-vdW-DF2": 1.22, "r²SCAN+rVV10": 1.0, "optB88-vdW": 0.97, "RPBE": 1.41}, {"member": "HfSi(210)", "rev-vdW-DF2": -0.5, "r²SCAN+rVV10": -0.43, "optB88-vdW": -0.6, "RPBE": -0.06}, {"member": "Ir(100)", "rev-vdW-DF2": 0.64, "r²SCAN+rVV10": 0.72, "optB88-vdW": 0.65, "RPBE": 1.03}, {"member": "Ir(111)", "rev-vdW-DF2": 0.49, "r²SCAN+rVV10": 0.52, "optB88-vdW": 0.51, "RPBE": 0.91}, {"member": "Ir(211)", "rev-vdW-DF2": 0.2, "r²SCAN+rVV10": 0.23, "optB88-vdW": 0.17, "RPBE": 0.47}, {"member": "IrAl(110)", "rev-vdW-DF2": 0.91, "r²SCAN+rVV10": 0.96, "optB88-vdW": 0.79, "RPBE": 1.41}, {"member": "IrSi(011)", "rev-vdW-DF2": 1.55, "r²SCAN+rVV10": 1.72, "optB88-vdW": 1.48, "RPBE": 1.93}, {"member": "MnP-type RhSi(011)", "rev-vdW-DF2": 1.53, "r²SCAN+rVV10": 1.72, "optB88-vdW": 1.43, "RPBE": 1.82}, {"member": "Mo(110)", "rev-vdW-DF2": -0.95, "r²SCAN+rVV10": -0.95, "optB88-vdW": -1.01, "RPBE": -0.59}, {"member": "Mo(111)", "rev-vdW-DF2": -0.74, "r²SCAN+rVV10": -0.67, "optB88-vdW": -0.75, "RPBE": -0.27}, {"member": "Mo(321)", "rev-vdW-DF2": -0.85, "r²SCAN+rVV10": -0.86, "optB88-vdW": -0.89, "RPBE": -0.5}, {"member": "Mo₅Si₃(110)", "rev-vdW-DF2": -0.14, "r²SCAN+rVV10": -0.07, "optB88-vdW": -0.21, "RPBE": 0.26}, {"member": "NbSi₂(10-12)", "note": "It moves an atom of the slab by 0.78 Å, so it doesn't simply lie on the face as that was cut.", "rev-vdW-DF2": -0.4, "r²SCAN+rVV10": -0.27, "optB88-vdW": -0.53, "RPBE": 0.06}, {"member": "Ni(111)", "rev-vdW-DF2": 0.58, "r²SCAN+rVV10": 0.75, "optB88-vdW": 0.55, "RPBE": 1.01}, {"member": "NiAl(100)", "rev-vdW-DF2": -0.67, "r²SCAN+rVV10": -0.67, "optB88-vdW": -0.8, "RPBE": -0.23}, {"member": "NiAl(110)", "rev-vdW-DF2": 0.43, "r²SCAN+rVV10": 0.43, "optB88-vdW": 0.32, "RPBE": 0.94}, {"member": "NiSi(010)", "rev-vdW-DF2": -0.2, "r²SCAN+rVV10": -0.21, "optB88-vdW": -0.29, "RPBE": 0.21}, {"member": "NiSi(111)", "rev-vdW-DF2": 0.13, "r²SCAN+rVV10": 0.15, "optB88-vdW": 0.03, "RPBE": 0.52}, {"member": "NiSi₂(111)", "rev-vdW-DF2": 1.39, "r²SCAN+rVV10": 1.75, "optB88-vdW": 1.19, "RPBE": 1.68}, {"member": "Ni₂Al₃(10-11)", "rev-vdW-DF2": -1.27, "r²SCAN+rVV10": -1.39, "optB88-vdW": -1.42, "RPBE": -0.86}, {"member": "Pt(111)", "rev-vdW-DF2": 1.0, "r²SCAN+rVV10": 0.96, "optB88-vdW": 1.03, "RPBE": 1.45}, {"member": "PtSi(011)", "note": "It moves an atom of the slab by 1.58 Å, so it doesn't simply lie on the face as that was cut.", "rev-vdW-DF2": 1.55, "r²SCAN+rVV10": 1.56, "optB88-vdW": 1.38, "RPBE": 1.76}, {"member": "Rh(100)", "rev-vdW-DF2": 0.26, "r²SCAN+rVV10": 0.29, "optB88-vdW": 0.27, "RPBE": 0.68}, {"member": "Rh(111)", "rev-vdW-DF2": 0.35, "r²SCAN+rVV10": 0.34, "optB88-vdW": 0.36, "RPBE": 0.77}, {"member": "Rh(211)", "rev-vdW-DF2": 0.19, "r²SCAN+rVV10": 0.2, "optB88-vdW": 0.2, "RPBE": 0.58}, {"member": "RhAl(110)", "rev-vdW-DF2": 0.89, "r²SCAN+rVV10": 0.93, "optB88-vdW": 0.75, "RPBE": 1.4}, {"member": "Ru(0001)", "rev-vdW-DF2": -0.37, "r²SCAN+rVV10": -0.38, "optB88-vdW": -0.38, "RPBE": 0.05}, {"member": "Ru(10-11)", "rev-vdW-DF2": -0.34, "r²SCAN+rVV10": -0.32, "optB88-vdW": -0.31, "RPBE": 0.11}, {"member": "Ru(10-15)", "rev-vdW-DF2": -0.3, "r²SCAN+rVV10": -0.29, "optB88-vdW": -0.32, "RPBE": 0.08}, {"member": "RuAl(100)", "rev-vdW-DF2": 0.23, "r²SCAN+rVV10": 0.46, "optB88-vdW": 0.11, "RPBE": 0.54}, {"member": "RuAl(110)", "rev-vdW-DF2": -0.07, "r²SCAN+rVV10": -0.07, "optB88-vdW": -0.09, "RPBE": 0.34}, {"member": "ScSi(010)", "rev-vdW-DF2": -0.11, "r²SCAN+rVV10": 0.03, "optB88-vdW": -0.23, "RPBE": 0.3}, {"member": "TaSi₂(10-12)", "note": "It moves an atom of the slab by 0.77 Å, so it doesn't simply lie on the face as that was cut.", "rev-vdW-DF2": -0.54, "r²SCAN+rVV10": -0.44, "optB88-vdW": -0.68, "RPBE": -0.08}, {"member": "TiN(100)", "rev-vdW-DF2": 1.85, "r²SCAN+rVV10": 1.94, "optB88-vdW": 1.8, "RPBE": 2.2}, {"member": "TiSi(210)", "rev-vdW-DF2": -0.37, "r²SCAN+rVV10": -0.29, "optB88-vdW": -0.47, "RPBE": 0.08}, {"member": "Ti₅Si₃(0001)", "note": "It has no spin in r²SCAN+rVV10, which would make the slab a stronger magnet. Its energy includes rev-vdW-DF2's change with spin less the clean slab's, of -0.01 eV. It had the program's warning on its electronic state: unconfirmed state. It has an atom of N sunk below the slab's outer ones, and lies 1.59 eV in rev-vdW-DF2 under its lowest pose without that. Sites under a face weren't sought, so another face's or fragment's may have been missed.", "rev-vdW-DF2": -3.5, "r²SCAN+rVV10": -3.49, "optB88-vdW": -3.57, "RPBE": -2.66}, {"member": "W(110)", "rev-vdW-DF2": -1.09, "r²SCAN+rVV10": -1.17, "optB88-vdW": -1.12, "RPBE": -0.72}, {"member": "ZrSi₂(021)", "rev-vdW-DF2": -0.39, "r²SCAN+rVV10": -0.27, "optB88-vdW": -0.49, "RPBE": 0.07}, {"member": "hexagonal MoSi₂(10-11)", "rev-vdW-DF2": 0.34, "r²SCAN+rVV10": 0.5, "optB88-vdW": 0.21, "RPBE": 0.72}, {"member": "tetragonal MoSi₂(110)", "rev-vdW-DF2": -0.52, "r²SCAN+rVV10": -0.6, "optB88-vdW": -0.61, "RPBE": -0.08}, {"member": "tetragonal MoSi₂(112)", "note": "It moves distant atoms of the slab by up to 0.46 Å, so its energy may include a change of the face itself.", "rev-vdW-DF2": -0.11, "r²SCAN+rVV10": -0.03, "optB88-vdW": -0.22, "RPBE": 0.29}, {"member": "tetragonal WSi₂(112)", "rev-vdW-DF2": -0.13, "r²SCAN+rVV10": -0.04, "optB88-vdW": -0.23, "RPBE": 0.26}, {"member": "β-Mo₂N(001)", "rev-vdW-DF2": -0.46, "r²SCAN+rVV10": -0.32, "optB88-vdW": -0.5, "RPBE": 0.0}, {"member": "γ-TiAl(110)", "rev-vdW-DF2": -1.25, "r²SCAN+rVV10": -1.25, "optB88-vdW": -1.39, "RPBE": -0.71}, {"member": "δ-Ni₂Si(100)", "rev-vdW-DF2": 0.91, "r²SCAN+rVV10": 0.92, "optB88-vdW": 0.9, "RPBE": 1.36}, {"member": "ε-TaN(10-11)", "rev-vdW-DF2": -0.71, "r²SCAN+rVV10": -0.69, "optB88-vdW": -0.85, "RPBE": -0.42}, {"member": "η₂-CuAl(001)", "rev-vdW-DF2": 0.39, "r²SCAN+rVV10": 0.44, "optB88-vdW": 0.23, "RPBE": 0.77}, {"member": "θ-CuAl₂(001)", "rev-vdW-DF2": -0.66, "r²SCAN+rVV10": -0.62, "optB88-vdW": -0.86, "RPBE": -0.34}, {"member": "θ-CuAl₂(101)", "note": "It moves an atom of the slab by 0.82 Å, so it doesn't simply lie on the face as that was cut.", "rev-vdW-DF2": -0.44, "r²SCAN+rVV10": -0.3, "optB88-vdW": -0.65, "RPBE": 0.14}], "agreement": {"margin": 0.05, "all methods but RPBE": {"on_each_member's_sign": {"agree": 57, "disagree": 1, "too_close_to_tell": 5}, "on_each_pair's_order": {"agree": 1782, "disagree": 37, "too_close_to_tell": 134}}, "all methods": {"on_each_member's_sign": {"agree": 42, "disagree": 15, "too_close_to_tell": 6}, "on_each_pair's_order": {"agree": 1766, "disagree": 46, "too_close_to_tell": 141}}, "r²SCAN+rVV10 against rev-vdW-DF2": {"on_each_member's_sign": {"agree": 58, "disagree": 0, "too_close_to_tell": 5}, "on_each_pair's_order": {"agree": 1815, "disagree": 16, "too_close_to_tell": 122}, "mean_difference": 0.0592, "mean_absolute_difference_as_percent_of_the_mean_size": 11.9, "mean_absolute_difference_in_changes_between_members_as_percent_of_their_mean_size": 11.0}, "optB88-vdW against rev-vdW-DF2": {"on_each_member's_sign": {"agree": 60, "disagree": 0, "too_close_to_tell": 3}, "on_each_pair's_order": {"agree": 1835, "disagree": 5, "too_close_to_tell": 113}, "mean_difference": -0.089, "mean_absolute_difference_as_percent_of_the_mean_size": 13.6, "mean_absolute_difference_in_changes_between_members_as_percent_of_their_mean_size": 7.8}, "RPBE against rev-vdW-DF2": {"on_each_member's_sign": {"agree": 43, "disagree": 14, "too_close_to_tell": 6}, "on_each_pair's_order": {"agree": 1834, "disagree": 12, "too_close_to_tell": 107}, "mean_difference": 0.424, "mean_absolute_difference_as_percent_of_the_mean_size": 62.3, "mean_absolute_difference_in_changes_between_members_as_percent_of_their_mean_size": 9.9}}}]}